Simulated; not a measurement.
{"formula": "YAu4Al8Si", "space_group": "I4/mmm", "property": "Mössbauer parameters", "of": {"nucleus": "197Au"}, "method": {"name": "r²SCAN", "program": "dft", "known_error": "Those of linear gold(I) were 11 to 38% too small, and those of square-planar gold(III) up to 1.9 mm/s off, most of all where the measured one is near zero."}, "notes": ["Spin–orbit coupling is left out, which can move the gradients at and beside Au. In our tests it moved some heavy elements' by next to nothing, and Bi's in Bi₂Se₃ by over half.", "The line was fitted to shifts from −1.47 to +2.45 mm/s, so one outside that range may be further off."], "caution": "Some of these results are doubtful; see the notes after them.", "values": {"sites": {"Au1": {"isomer_shift_mm_per_s": null, "quadrupole_splitting_mm_per_s": -0.35, "Vzz_1e21_V_per_m2": -3.34, "asymmetry": 0, "Vzz_axis": "along c"}, "Au2": {"isomer_shift_mm_per_s": null, "quadrupole_splitting_mm_per_s": -0.3, "Vzz_1e21_V_per_m2": -2.87, "asymmetry": 0, "Vzz_axis": "along c"}, "Au3": {"isomer_shift_mm_per_s": null, "quadrupole_splitting_mm_per_s": -0.48, "Vzz_1e21_V_per_m2": -4.49, "asymmetry": 0, "Vzz_axis": "along c (towards a neighbouring Si)"}, "Au4": {"isomer_shift_mm_per_s": null, "quadrupole_splitting_mm_per_s": 0.73, "Vzz_1e21_V_per_m2": 6.91, "asymmetry": 0.09, "Vzz_axis": "along c"}}}, "structure": {"cell": {"a": 5.97, "c": 28.731}, "sites": [["Y", "4d", 0, 0.5, 0.25], ["Au", "2a", 0, 0, 0], ["Au", "2b", 0, 0, 0.5], ["Au", "4e", 0, 0, 0.2079], ["Au", "8g", 0, 0.5, 0.1051], ["Al", "16m", 0.2499, 0.2499, 0.3433], ["Al", "16m", 0.2499, 0.2499, 0.4475], ["Si", "4e", 0, 0, 0.292]], "relaxed_in": "r²SCAN", "starting_structure": "a guess, made by putting other elements into another crystal's structure, and relaxing or resizing it with learned potentials"}, "ground_state": {"method": "r²SCAN", "program": "dft", "energy_above_hull_meV_per_atom": 0, "magnetic_order": "none"}, "notes_on_the_results": {"notes": ["The parameters are for atoms at rest. Velocities are for the γ ray of 77.3 keV. The splitting has the sign of eQVzz, for the ground level's tabulated quadrupole moment Q of +547 mb (Stone, IAEA, INDC(NDS)-0833, 2021). A site's number counts its element's sites in the structure's order.", "At Au1 the isomer shift comes out as +5.77 mm/s.", "At Au1, a coarser mesh of k-points changes the quadrupole splitting by 0.04 mm/s.", "At Au2 the isomer shift comes out as +5.72 mm/s.", "At Au2, a coarser mesh of k-points changes the quadrupole splitting by 0.07 mm/s.", "At Au3 the isomer shift comes out as +4.91 mm/s.", "At Au4 the isomer shift comes out as +5.72 mm/s.", "At Au4, a coarser mesh of k-points changes the quadrupole splitting by 0.17 mm/s.", "By Löwdin's projections in the DFT code, Au1's d orbitals hold 9.49 electrons, and dxy + dx²−y² − (dxz + dyz)/2 − dz² is +0.01, with z along the axis of Vzz; Au3's d orbitals hold 9.52 electrons, and dxy + dx²−y² − (dxz + dyz)/2 − dz² is +0.02, with z along the axis of Vzz; Au4's d orbitals hold 9.49 electrons, and dxy + dx²−y² − (dxz + dyz)/2 − dz² is 0.00, with z along the axis of Vzz. These counts move charge from anions to cations, so they compare only between sites with like neighbours, and to about 0.03 electron. A positive imbalance makes Vzz more positive, but uneven p orbitals, which aren't counted, often outweigh it.", "The isomer shift is against a source in Pt, from the density at the nucleus by a straight line that is fitted to the measured shifts of 12 sites. It misses those by nearly a fifth of their range, so the shift isn't given as a value."]}, "run_times": {"this_property": ["r²SCAN single point with electric field gradients (28 atoms, 243 k-points): 1.7 min on 4 vCPUs (Intel Xeon).", "r²SCAN single point with electric field gradients on a coarser k-mesh as a check (28 atoms, 100 k-points): 48 s on 4 vCPUs (Intel Xeon).", "r²SCAN single point (28 atoms, 243 k-points): 24 s on 16 vCPUs (AMD EPYC).", "Together these used 16 vCPU-minutes."]}}